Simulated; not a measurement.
{"fragment": "cyclo[CH(SiCl)CHCHCHCH]", "formula": "SiC5H5Cl", "face": "tetragonal MoSi₂(112)", "about": "Part of a network of reactions for the thermal atomic layer deposition of MoSi2 on itself. The slab was cut from the crystal at rev-vdW-DF2's lattice (a = 3.215, c = 7.867 Å), and is 8.3 Å thick, with its lowest 57% of atoms held and Si outermost. In rev-vdW-DF2 it had the lowest surface energy of 19 endings of 9 low-index faces that aren't polar, each in its smallest cell, at chemical potentials midway between those of the film's equilibria with its two neighbouring solids. In rev-vdW-DF2's tests of this slab with Cl, CO and an adatom, a finer k-mesh than the energies' moved an energy of adsorption by up to 0.02 eV (1.8%), a wider cell (where the site was the same) by 0.03 eV (2.3%), and more held layers by 0.09 eV (7.4%), where the percentages are of those energies' mean size. Its outer atoms shift off their symmetric places, in patterns that lie within 0.02 eV a cell of one another. The film is taken to be this form of the crystal, though it may grow in another, or be amorphous.", "method": "Plane-wave PAW DFT. rev-vdW-DF2 made the structures and vibrations, from starts that learned potentials proposed, and r²SCAN+rVV10, optB88-vdW and RPBE are single points on those structures. optB88-vdW is close kin to rev-vdW-DF2, so their agreement shows little, and RPBE has no dispersion, so it binds large fragments too weakly. A star marks what is adsorbed. Each fragment is alone in its cell on a clean face, where a film that grows is crowded and rough. Energies are electronic, with no zero-point energy unless they say so. The slab is Mo24Si60, with its lowest 48 atoms held, in a cell of 1.24 nm² by 25 Å, with a dipole correction. Its k-mesh is 2×2 shifted for structures and 3×3 for energies, which are extrapolated from a Gaussian smearing of 0.2 eV. Each energy had a search for lower electronic states. rev-vdW-DF2's also tested for a magnet, and the other methods have spin only where it found one. Free molecules and solids were relaxed in rev-vdW-DF2 too, in cells and meshes of their own, and each method has one cutoff for them and the slab. Atoms count as bonded within 1.22 times the sum of their covalent radii plus 0.1 Å, and hollows of different stacking aren't told apart. Wavenumbers are with the slab held still, so by the reduced mass the stretch of a bond to one of its atoms is too low, by up to about half where that atom is much the lighter.", "search": "The learned potential PET-MAD relaxed 64 starts, which were made by docking it at random sites. It then tried 32 changes to the lowest. Another learned potential relaxed 96 more starts. DFT relaxed 5 of the proposed structures.", "known_errors": ["Against 9 binding energies of H, O and small molecules on Ru, Rh and Ir, derived from measurements, the mean absolute error was 0.33 eV (29% of the mean size) in rev-vdW-DF2, 0.49 (43%) in r²SCAN+rVV10, 0.33 (29%) in optB88-vdW and 0.29 (25%) in RPBE. In rev-vdW-DF2, all of them were too strong. RPBE's error is mostly that of NH₃ and two alkanes, which it binds too weakly or not at all. In rev-vdW-DF2, 7 differences between them of over 0.2 eV (0.61 on average) were 25% off, and 100% had the right sign. So rev-vdW-DF2 missed our pass mark (0.2 eV and 25%, with differences under 50% off and 85% right in sign). Trends between faces are barely tested. No measured case had a halogen, a precursor or a large ligand, or was on Mo or a compound.", "A random 75 early fragments were searched again, about three times as hard and from another seed. In rev-vdW-DF2 that found a state over 0.1 eV lower (3% of a mean formation energy) in 6 of them, by at most 0.8 eV. The larger ones among them had had about 50 to 65 starts on PET-MAD, where later ones have 112."], "first_starts_that_became_something_else_on_PET-MAD": {"[Cl][Si]1[CH]2[CH][CH][CH][CH]21*": 12, "cyclo[CH(Si)CHCHCHCH]* + Cl*": 5, "(Cp)* + Cl* + Si*": 1, "(Cp)* + SiCl*": 1}, "formation_energy_eV": {"reaction": "HCl(g) + SiH4(g) + 5 CH4(g) → cyclo[CH(SiCl)CHCHCHCH]* + 10 H2(g)", "rev-vdW-DF2": 3.44, "r²SCAN+rVV10": 4.17, "optB88-vdW": 3.46, "RPBE": 5.63, "range": "2.19 eV, 52% of their mean size (0.73 eV without RPBE)", "signs": "agree"}, "in_rev-vdW-DF2": {"bonded": "Si to 1 Mo and 2 Si; C to 1 Si (×4)", "bonds_to_the_slab_Å": {"Si2–Si(s)": [2.35, 2.87], "Si2–Mo(s)": [2.56], "C5–Si(s)": [1.96], "C7–Si(s)": [2.0], "C9–Si(s)": [1.98], "C11–Si(s)": [1.95]}, "own_bonds_Å": {"Cl1–Si2": 2.12, "Si2–C3": 1.93, "C3–C5": 1.55, "C5–C7": 1.56, "C7–C9": 1.53, "C3–C11": 1.55, "C9–C11": 1.55}, "bader_charge_e": -2.29, "bader_charges_e": {"Cl1": -0.76, "Si2": 1.21, "C3": -0.59, "C5": -0.57, "C7": -0.54, "C9": -0.56, "C11": -0.58}, "work_function_eV": {"clean": 4.58, "with_it": 4.46}, "d_band_centre_of_the_bonded_atoms_when_clean_eV": -0.28, "largest_move_of_a_slab_atom_Å": 0.77, "poses_and_their_eV_above_it_on_the_structures_mesh": [["Si to 1 Mo and 2 Si; C to 1 Si (×4)", 0.0], ["Si to 1 Mo and 2 Si; C to 1 Si (×2)", 0.04], ["Si to 1 Mo and 1 Si; C to 1 Si (×2)", 0.24]], "structure_Å": "Cl1 0.00 0.00 2.65; Si2 1.30 -1.13 1.41; C3 1.38 -2.87 2.26; H4 1.40 -2.76 3.36; C5 2.61 -3.65 1.73; H6 3.48 -3.54 2.41; C7 2.17 -5.15 1.66; H8 2.42 -5.65 2.61; C9 0.65 -5.09 1.43; H10 0.13 -5.88 1.99; C11 0.14 -3.68 1.80; H12 -0.64 -3.71 2.58; Mo(s) 1.11 -1.54 -1.11; Si(s) 3.17 -2.82 0.05; Si(s) 3.14 -0.27 0.25; Si(s) 2.85 -6.23 0.12; Si(s) 0.15 -5.68 -0.39; Si(s) -0.60 -2.99 0.13"}, "notes_on_the_results": {"doubts": ["It moves an atom of the slab by 0.77 Å, so it doesn't simply lie on the face as that was cut."]}, "run_times": ["a search for a fragment's poses with the learned potential PET-MAD (96 atoms): 323 s on 16 vCPUs (AMD EPYC).", "relaxations with a learned potential, and not DFT (96 atoms): 22 s on one shared H100.", "rev-vdW-DF2 relaxation of a slab, 6 runs (84 to 96 atoms): 23 to 101 s each on 16 vCPUs (AMD EPYC).", "rev-vdW-DF2 single point on a slab, with a search for lower electronic states, 4 runs (84 to 96 atoms): 16 to 259 s each on 16 vCPUs (AMD EPYC).", "r²SCAN+rVV10 single point on a slab, with a search for lower electronic states, 2 runs (84 to 96 atoms): 92 to 115 s each on 16 vCPUs (AMD EPYC).", "optB88-vdW single point on a slab, with a search for lower electronic states, 2 runs (84 to 96 atoms): 29 to 31 s each on 16 vCPUs (AMD EPYC).", "RPBE single point on a slab, with a search for lower electronic states, 2 runs (84 to 96 atoms): 26 to 41 s each on 16 vCPUs (AMD EPYC).", "rev-vdW-DF2 force constants of an adsorbate by finite differences in the DFT code, 2 runs (96 atoms): 354 to 395 s each on 16 vCPUs (AMD EPYC)."]}